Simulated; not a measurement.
{"formula": "SrCaMn2O6", "space_group": "Pmc2_1", "property": "surface energy and band edges", "of": {"face": "(0 1 0)", "termination": "2 O, with O at 0.89 Å beneath it as cut"}, "method": {"name": "r²SCAN+U (U = 1.7 eV on Mn) on a slab, with HSE06 for the band edges that are marked so", "program": "dft", "known_error": "Magnets with a gap are untested, and on ten faces of other crystals ionisation energies were on average 0.8 eV too low in r²SCAN and 0.4 eV off in HSE06, and up to 1.7 and 1.1 too low. No slab in those tests had a U."}, "notes": ["The slab was started in the crystal's magnetic order, and no other was tried at the face.", "The band edges are the crystal's own, and leave out the face's states in the gap.", "The moments are sizes, for each element's outermost atoms, however deep those lie. Each is within a sphere whose radius is about 0.4 of its atom's shortest bond, so a change in that bond at the face changes the value by that alone.", "The cut breaks 15.0 Ca–O (2.37 to 2.95 Å), 15.0 Sr–O (2.66 to 2.86 Å) and 10.0 Mn–O (1.89 Å) bonds per nm², for the two new faces together.", "With a U, the d or f electrons at a face may have several states, and no other was sought.", "The slab is bare and stoichiometric. A learned potential (PET-OMat) chose its cut and starting positions, from which r²SCAN+U relaxed it, with its middle held. A reconstruction may have been missed.", "The remaining notes are on the crystal's structure and ground state.", "In our tests on oxides, the gap in r²SCAN with a U missed measured ones by 0.5 eV on average, and was about as often too wide as too narrow.", "r²SCAN+U can choose the wrong magnetic order, or give one to a crystal that really has none."], "caution": "Some of these results are doubtful; see the notes after them.", "values": {"surface_energy_J_per_m2": 1.33, "ionisation_energy_eV": 6.58, "electron_affinity_eV": 5.33, "ionisation_energy_hse06_eV": 7.33, "electron_affinity_hse06_eV": 5.03, "gap_at_face_eV": 1.01, "filled_surface_states_above_valence_top_eV": 0.24, "tensile_surface_stress_averaged_over_directions_N_per_m": 0.2, "outer_atoms_move_out_from_slab_middle_A": {"O": -0.19}, "moment_within_spheres_of_topmost_atoms_μB": {"Mn": 2.33}, "their_moment_within_spheres_in_the_crystal_μB": {"Mn": 2.51}}, "structure": {"cell": {"a": 7.527, "b": 5.333, "c": 5.313}, "sites": [["Sr", "2a", 0, 0.2468, 0], ["Ca", "2b", 0.5, 0.2517, 0.0373], ["Mn", "4c", 0.2546, 0.2489, 0.5149], ["O", "2a", 0, 0.2899, 0.5135], ["O", "2b", 0.5, 0.1909, 0.5048], ["O", "4c", 0.2327, 0.0239, 0.2395], ["O", "4c", 0.2841, 0.4753, 0.7881]], "relaxed_in": "r²SCAN+U (U = 1.7 eV on Mn)", "starting_structure": "a calculated one from the Materials Project", "slab": {"atoms": 60, "thickness_A": 16.0, "surface_cell": {"a": 5.31, "b": 7.53, "gamma": 90.0}}}, "ground_state": {"method": "r²SCAN+U", "program": "dft", "energy_above_hull_meV_per_atom": 40, "magnetic_order": "antiferromagnetic"}, "notes_on_the_results": {"notes": ["The surface stress isn't converged with thickness: a thinner slab gives 0.0 N/m.", "Another cut of this face gives 1.35 J/m²."]}, "run_times": {"this_property": ["The learned potential PET-OMat, first guess at the structure, which DFT may not use (20 atoms): 9 s on 4 vCPUs (Intel Xeon).", "The learned potential PET-OMat, screening and relaxations of candidate slabs, 4 runs: from 81 s (at most 96 atoms, 1 face) to 5.8 min (at most 96 atoms, 10 faces) on 16 vCPUs, summing to 13 min.", "r²SCAN+U relaxation in a fixed cell, 11 runs (spin-polarised, cell with vacuum): from 98 s (40 atoms, 12 k-points, 8 steps) to 7.0 min (60 atoms, 49 k-points, 6 steps) on 16 vCPUs (Intel Xeon), summing to 38 min.", "r²SCAN+U single point, 23 runs (spin-polarised): from 24 s (20 atoms, 4×4×4 k-mesh) to 21 min (60 atoms, 121 k-points, cell with vacuum) on 16 vCPUs (Intel Xeon), summing to 83 min.", "r²SCAN+U single point (20 atoms, 60 k-points, spin-polarised): 74 s on 4 vCPUs (Intel Xeon).", "r²SCAN+U single point with band energies, 5 runs (spin-polarised, cell with vacuum): from 3.0 min (60 atoms, 12 k-points, bands at 22 k-points) to 24 min (60 atoms, 121 k-points, bands at 38 k-points) on 16 vCPUs (Intel Xeon), summing to 49 min.", "r²SCAN+U single point with band energies (20 atoms, 32 k-points, bands at 1 k-point, spin-polarised): 41 s on 4 vCPUs (Intel Xeon).", "HSE06 single point with band energies (20 atoms, 32 k-points, bands at 2 k-points, spin-polarised): 68 s on 16 vCPUs (AMD EPYC).", "HSE06 single point, 5 runs (spin-polarised, cell with vacuum): from 3.4 min (40 atoms, 6 k-points) to 11 min (40 atoms, 16 k-points) on 16 vCPUs (Intel Xeon), summing to 34 min.", "Together these used 59 vCPU-hours.", "These runs were for 5 cuts of its faces together."]}}